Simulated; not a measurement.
{"step": "AlH2(Me-amd)* → AlH2* + Me-amd*", "abbreviations": {"Me-amd": "N,N'-dimethylacetamidinate, C4H9N2"}, "face": "η₂-CuAl(001)", "about": "Part of a network of reactions for the thermal atomic layer deposition of CuAl on itself. The slab was cut from the crystal at rev-vdW-DF2's lattice (a = 12.064, b = 4.085, c = 6.914 Å), and is 11.3 Å thick, with its lowest 70% of atoms held and Al and Cu outermost. That cell is monoclinic, with β = 124.9°. In rev-vdW-DF2 it had the lowest surface energy of 43 endings of 6 low-index faces that aren't polar, each in its smallest cell, at chemical potentials midway between those of the film's equilibria with its two neighbouring solids. In rev-vdW-DF2's tests of this slab with Cl, CO and an adatom, a finer k-mesh than the energies' moved an energy of adsorption by up to 0.02 eV (1.6%), a wider cell (where the site was the same) by 0.01 eV (1.1%), and more held layers by 0.05 eV (3.6%), where the percentages are of those energies' mean size. The film is taken to be this form of the crystal, though it may grow in another, or be amorphous.", "method": "Plane-wave PAW DFT in our DFT code. rev-vdW-DF2 made the structures and vibrations, from starts that learned potentials proposed, and r²SCAN+rVV10, optB88-vdW and RPBE are single points on those structures. optB88-vdW is close kin to rev-vdW-DF2, so their agreement shows little, and RPBE has no dispersion, so it binds large fragments too weakly. A star marks what is adsorbed. Each fragment is alone in its cell on a clean face, where a film that grows is crowded and rough. Energies are electronic, with no zero-point energy unless they say so. The slab is Al60Cu55, with its lowest 80 atoms held, in a cell of 1.23 nm² by 30 Å, with a dipole correction. Its k-mesh is 2×2 shifted for structures and 3×3 shifted for energies, which are extrapolated from a Gaussian smearing of 0.2 eV. Each energy had a search for lower electronic states. rev-vdW-DF2's also tested for a magnet, and the other methods have spin only where it found one. Wavenumbers are with the slab held still, so by the reduced mass the stretch of a bond to one of its atoms is too low, by up to about half where that atom is much the lighter. Reactants and products are each at their lowest found, and apart, from runs that aren't among those timed here. Free molecules and solids were relaxed in rev-vdW-DF2 too, in cells and meshes of their own, and each method has one cutoff for them and the slab. Atoms count as bonded within 1.22 times the sum of their covalent radii plus 0.1 Å, and hollows of different stacking aren't told apart.", "search": "The learned potential PET-MAD began 32 scans, and refined the lowest, which it also tried at 24 other places. Another learned potential climbed from 32 copies of the lowest tops. DFT tried 3 of the lowest paths, and a lower one may exist. Moves between sites and conformers are taken to be faster than the step. One calculator jumped between all these structures, which is the likely cause of any warning on its trajectory's energy.", "known_errors": ["Against 15 barriers of small molecules on Ru, Rh, Ir and NiAl, derived from measurements (three are those of functionals that match molecular beams, one of them RPBE), the mean absolute error was 0.41 eV (46% of the mean size) in rev-vdW-DF2, 0.50 (55%) in r²SCAN+rVV10, 0.35 (39%) in optB88-vdW and 0.16 (18%) in RPBE. On average rev-vdW-DF2 put the 7 from the gas 0.56 eV (77%) too low, the 5 splittings on the surface 0.29 eV (31%) too low and the 3 recombinations 0.28 eV (22%) too high. In rev-vdW-DF2, 29 differences between them of over 0.2 eV (0.87 on average) were 58% off, and 86% had the right sign. So rev-vdW-DF2 missed our pass mark (0.2 eV and 25%, with differences under 50% off and 85% right in sign). RPBE met it. Trends between faces are barely tested. No measured case had a halogen, a precursor or a large ligand, or was on Mo or a silicide.", "In all 26 whole reactions that were checked against tabulated enthalpies (of metal halides, carbonyls and RuO₄), all four methods put the way from the gaseous precursor to the film too far uphill, by a mean 1.6 to 1.9 eV a molecule (47% to 57% of the mean size). Their spread doesn't show this error, and how it's shared among the steps is unknown.", "A random 162 steps were searched again on PET-MAD alone, about three times as hard and from another seed. In rev-vdW-DF2 its top was over 0.1 eV lower (about 14% of a typical barrier) in 24, and that much higher in 11. Only 10 of the lower ones were converged saddles that lead to the products, and those were at most 0.5 eV lower.", "As a test of the program alone, VASP made r²SCAN+rVV10 single points on the same structures for 1099 steps of smaller fragments without spin. Its barriers differed from our DFT code's by a mean 0.004 eV (0.6% of their mean size), and by at most 0.03."], "outcome": "The top is a saddle that was converged on DFT's forces, with a negative curvature along its mode. DFT relaxations from its two sides gave the structures before and after it. Those could stop at 0.05 eV/Å, so either may be a shelf and no true minimum.", "top_above_the_reactants_eV": {"rev-vdW-DF2": 0.41, "r²SCAN+rVV10": 0.4, "optB88-vdW": 0.44, "RPBE": 0.08, "range": "0.36 eV, 108% of their mean size (0.04 eV without RPBE)"}, "top_above_the_free_molecule_eV": {"rev-vdW-DF2": -1.96, "r²SCAN+rVV10": -2.15, "optB88-vdW": -2.06, "RPBE": -0.69, "range": "1.46 eV, 85% of their mean size (0.19 eV without RPBE)", "signs": "agree"}, "reaction_energy_eV": {"rev-vdW-DF2": -0.11, "r²SCAN+rVV10": -0.13, "optB88-vdW": -0.06, "RPBE": -0.49, "range": "0.43 eV, 218% of their mean size (0.07 eV without RPBE)", "signs": "agree"}, "rates": {"about": "By transition-state theory, at kT/h over the highest in free energy of the top and the two sides, with no tunnelling, diffusion or count of equivalent paths. Where two fragments meet, a constant is per site, and is to be multiplied by both coverages. The adsorbate's atoms vibrate harmonically on a rigid slab, with imaginary modes and those under 50 cm⁻¹ raised to that, which understates the entropy of what is loosely bound.", "°C": [200, 300, 400], "forward": {"rev-vdW-DF2_zero_point_change_to_the_top_eV": -0.01, "rev-vdW-DF2_prefactor_over_the_top_at_300_°C_per_s": "9.6e+13", "log10_rate_constant_per_s": {"rev-vdW-DF2": [9.7, 10.5, 11.1], "r²SCAN+rVV10": [9.7, 10.5, 11.1], "optB88-vdW": [9.4, 10.3, 10.9], "RPBE": [13.0, 13.1, 13.1], "range": [3.6, 2.8, 2.2], "range_without_RPBE": [0.3, 0.2, 0.2]}}, "backward": {"rev-vdW-DF2_zero_point_change_to_the_top_eV": -0.02, "rev-vdW-DF2_prefactor_over_the_top_at_300_°C_per_s": "4.6e+12", "log10_rate_constant_per_s": {"rev-vdW-DF2": [7.4, 8.3, 9.0], "r²SCAN+rVV10": [7.2, 8.2, 8.9], "optB88-vdW": [7.5, 8.5, 9.1], "RPBE": [6.6, 7.5, 8.2], "range": [0.9, 1.0, 0.9], "range_without_RPBE": [0.3, 0.3, 0.2]}}, "from_the_gas": {"about": "Of an ideal gas that is trapped at every collision, and then either leaves or takes this step, on 15 sites a nm².", "collisions_per_site_and_s_at_10_Pa": [7600.0, 6900.0, 6300.0], "log10_chance_per_collision": {"rev-vdW-DF2": [0.0, 0.0, 0.0], "r²SCAN+rVV10": [0.0, 0.0, 0.0], "optB88-vdW": [0.0, 0.0, 0.0], "RPBE": [-0.6, -1.7, -2.5], "range": [0.6, 1.7, 2.5], "range_without_RPBE": [0.0, 0.0, 0.0]}}}, "in_rev-vdW-DF2": {"apart": {"AlH2(Me-amd)*": "Al to 2 Al and 1 Cu; N to 1 Al (×2); C to 1 Al; H to 1 Cu", "AlH2*": "Al to 3 Al and 2 Cu; H to 1 Al (×2)", "Me-amd*": "N to 1 Al (×2)"}, "along_the_path": {"before": {"eV_against_the_top_on_the_structures_mesh": -0.4, "parting_Al1–N6_Å": 2.05, "bonded": "Al to 2 Al and 1 Cu; N to 1 Al (×2); H to 1 Al"}, "top": {"eV_against_the_top_on_the_structures_mesh": 0.0, "parting_Al1–N6_Å": 3.58, "bonded": "Al to 2 Al and 1 Cu; N to 1 Al (×2); H to 1 Al"}, "after": {"eV_against_the_top_on_the_structures_mesh": 0.0, "parting_Al1–N6_Å": 3.82, "bonded": "Al to 2 Al and 1 Cu; N to 1 Al (×2); H to 1 Al"}}, "at_the_top": {"bonds_to_the_slab_Å": {"Al1–Cu(s)": [2.31], "Al1–Al(s)": [2.64, 3.02], "N6–Al(s)": [1.95], "N12–Al(s)": [1.96], "H17–Al(s)": [1.75]}, "own_bonds_Å": {"C2–N6": 1.47, "N6–C7": 1.34, "C7–C8": 1.51, "C7–N12": 1.34, "N12–C13": 1.47, "Al1–H17": 1.77, "Al1–H18": 1.61}, "bader_charge_e": -0.85, "bader_charges_e": {"Al1": 1.66, "C2": 0.3, "N6": -1.35, "C7": 1.0, "C8": 0.01, "N12": -1.36, "C13": 0.31}, "work_function_eV": {"clean": 4.09, "with_it": 3.34}, "d_band_centre_of_the_bonded_atoms_when_clean_eV": -3.45, "largest_move_of_a_slab_atom_Å": 0.46, "wavenumbers_cm-1": "24i 55 67 106 112 132 171 201 219 234 241 252 282 303 311 369 431 449 517 558 568 633 827 964 1005 1022 1076 1086 1103 1122 1144 1214 1295 1345 1367 1374 1409 1414 1434 1436 1443 1449 1466 1500 1784 2903 2904 2950 2957 2960 2979 2987 3028 3071", "structure_Å": "Al1 0.00 0.00 2.05; C2 2.03 3.55 2.86; H3 1.37 4.17 2.22; H4 1.42 3.17 3.69; H5 2.81 4.23 3.26; N6 2.59 2.47 2.03; C7 3.11 1.42 2.69; C8 3.41 1.55 4.16; H9 4.34 1.02 4.42; H10 2.61 1.10 4.77; H11 3.53 2.59 4.46; N12 3.37 0.25 2.08; C13 3.94 -0.83 2.91; H14 4.98 -0.63 3.20; H15 3.34 -1.02 3.81; H16 3.94 -1.76 2.31; H17 -0.26 1.73 1.79; H18 0.00 -0.09 3.66; Al(s) -1.94 -0.88 -0.09; Cu(s) 0.53 -0.75 -0.07; Al(s) -0.51 1.65 0.06; Al(s) 2.78 3.02 0.17; Al(s) 3.00 -0.35 0.25"}}, "notes": ["No barrier was sought between the gas and its adsorbed state."], "run_times": ["a search for a fragment's poses with the learned potential PET-MAD (133 atoms): 1,237 s on 16 vCPUs (Intel Xeon).", "a search for a step's saddles with the learned potential PET-MAD (133 atoms): 2,026 s on 16 vCPUs (AMD EPYC).", "rev-vdW-DF2 search for a saddle and its ends in our DFT code, with the learned potential PET-MAD choosing the steps (133 atoms): 2,847 s on 16 vCPUs (Intel Xeon).", "rev-vdW-DF2 relaxation of a slab in our DFT code (115 atoms): 109 s on 16 vCPUs (Intel Xeon).", "rev-vdW-DF2 single point on a slab in our DFT code, with a search for lower electronic states, 3 runs (115 to 133 atoms): 36 to 951 s each on 16 vCPUs (AMD EPYC, Intel Xeon).", "r²SCAN+rVV10 single point on a slab in our DFT code, with a search for lower electronic states, 2 runs (115 to 133 atoms): 209 to 228 s each on 16 vCPUs (AMD EPYC).", "optB88-vdW single point on a slab in our DFT code, with a search for lower electronic states, 2 runs (115 to 133 atoms): 92 to 135 s each on 16 vCPUs (AMD EPYC, Intel Xeon).", "RPBE single point on a slab in our DFT code, with a search for lower electronic states, 2 runs (115 to 133 atoms): 66 to 85 s each on 16 vCPUs (AMD EPYC).", "searches for saddles and their ends with a learned potential, and not DFT (133 atoms): 28 s on one shared H100.", "rev-vdW-DF2 force constants of an adsorbate by finite differences in our DFT code, 3 runs (133 atoms): 792 to 1,852 s each on 16 vCPUs (AMD EPYC, Intel Xeon)."]}